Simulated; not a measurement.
{"formula": "Ag2P2O7", "space_group": "C2/c", "property": "magnetic ordering temperature, exchange couplings and magnons", "method": {"name": "r²SCAN fit to collinear orders' energies, with a classical Monte Carlo", "program": "The DFT code and UppASD 6.0.2", "known_error": "Our tests had too few crystals with such spins to give its error."}, "notes": ["These values belong to the calculated collinear order, which may well not be the real one, and another order would have others.", "The couplings are from the energies of collinear orders, with the relaxed crystal held. 24 runs were made, in cells of up to 44 atoms. The k-meshes have 36 to 72 points.", "The model leaves out anisotropy, which can hold a collinear order against a small gain.", "The Curie–Weiss temperature is much rougher than an ordering temperature, and can have the wrong sign where couplings compete.", "A coupling's neighbours are the number of such pairs that an atom of its first site has, on average.", "With the same couplings, quantum spins S would have mean-field and Curie–Weiss temperatures (S + 1)/S times as large as these classical ones.", "An element's sites are numbered as they come in the structure.", "The remaining notes are on the crystal's structure and ground state.", "r²SCAN can choose the wrong magnetic order, or give one to a crystal that really has none."], "caution": "The crystal's structure or ground state is in some doubt; see the notes after the results.", "structure": {"cell": {"a": 13.695, "b": 5.066, "c": 8.607, "beta": 97.22}, "sites": [["Ag", "4a", 0, 0, 0], ["Ag", "4c", 0.25, 0.25, 0], ["P", "8f", 0.1069, 0.3888, 0.2622], ["O", "4e", 0, 0.5317, 0.25], ["O", "8f", 0.1101, 0.2701, 0.0963], ["O", "8f", 0.1117, 0.1819, 0.3896], ["O", "8f", 0.1829, 0.3958, 0.7847]], "relaxed_in": "r²SCAN", "starting_structure": "a guess, made by putting other elements into another crystal's structure, and relaxing or resizing it with learned potentials"}, "values": {"curie_temperature_K": null, "mean_field_temperature_K": null, "curie_weiss_temperature_K": -238, "model_keeps_the_order": false, "magnon_bandwidth_meV": null, "mean_spins_with_what_they_induce_μB": {"Ag1": 1.0, "Ag2": 1.0}, "chief_couplings": [{"pair": "Ag1–Ag2", "distance_Å": 3.65, "neighbours": 2, "spins": "opposed", "J_meV": -9.5}, {"pair": "Ag1–Ag2", "distance_Å": 5.11, "neighbours": 2, "spins": "opposed", "J_meV": 0.5}, {"pair": "Ag1–Ag2", "distance_Å": 6.4, "neighbours": 2, "spins": "opposed", "J_meV": -18.2}, {"pair": "Ag1–Ag2", "distance_Å": 6.96, "neighbours": 2, "spins": "opposed", "J_meV": -0.29}, {"pair": "Ag1–Ag1", "distance_Å": 4.3, "neighbours": 2, "spins": "parallel", "J_meV": -2.5}, {"pair": "Ag1–Ag1", "distance_Å": 6.65, "neighbours": 4, "spins": "parallel", "J_meV": -0.5}, {"pair": "Ag1–Ag1", "distance_Å": 7.3, "neighbours": 2, "spins": "parallel", "J_meV": -1.1}, {"pair": "Ag2–Ag2", "distance_Å": 4.99, "neighbours": 4, "spins": "parallel", "J_meV": -0.7}, {"pair": "Ag2–Ag2", "distance_Å": 5.07, "neighbours": 2, "spins": "parallel", "J_meV": -0.6}]}, "ground_state": {"method": "r²SCAN", "program": "dft", "energy_above_hull_meV_per_atom": 0, "magnetic_order": "ferrimagnetic"}, "notes_on_the_results": {"notes": ["They are fitted to E = −Σ J e·e over pairs of unit vectors, so a positive J favours parallel spins. There are 15 couplings, out to 7.3 Å, which take in those of longer bonds. Of the couplings, 6 are too small to tell from none, and taken as none. The fit has no separate term for one bond within that reach. The fit misses the energies by 0.31 meV per spin, where those energies span 55 meV per spin. Divalent silver is like divalent copper, for which KCuF₃ came out over four times too warm, and it has hardly been tested here.", "All of one atom's couplings add up to: Ag1 +45.7, Ag2 +51.1 meV. In such a sum each counts as positive where it favours this order. In the model, parallel spins lie 55 meV per spin above this order, with the structure held.", "Cooled in UppASD, the model ends in a spiral or canted state, 0.76 meV per spin below this order. That gain is 3.0% of the cooled state's energy. In that state the Ag1–Ag2 pairs at 3.65 Å that are opposed in this order have a mean cosine of −0.54, and the Ag1–Ag1 pairs at 4.30 Å that are parallel in this order have a mean cosine of −1.00.", "In a classical Monte Carlo (UppASD) the cooled state orders at 101 K, against 192 K in mean field. Since that state isn't the collinear order that was calculated, neither of its temperatures is given as a value.", "The remaining notes are on the crystal's structure and ground state.", "Its opposed Ag moments are equal, as in an antiferromagnet, and it counts as ferrimagnetic only because no symmetry relates their sites.", "Without a U, the gap in r²SCAN of a compound with moments on an open d shell can be several times too narrow."]}, "run_times": {"this_property": ["r²SCAN single point, 24 runs (spin-polarised): from 9 s (22 atoms, 72 k-points) to 60 s (44 atoms, 36 k-points) on 16 vCPUs (AMD EPYC), summing to 12 min.", "UppASD, classical Heisenberg Monte Carlo temperature scan with the model's ground state (4 spins and 30 couplings per cell, supercells of some thousands of spins): 36 s on 16 vCPUs (Intel Xeon).", "Together these used 3.4 vCPU-hours."]}}